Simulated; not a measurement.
{"formula": "Ta3Rh2Pt3", "space_group": "Immm", "property": "Bader charges", "method": {"name": "r²SCAN, with Bader's analysis of the density", "program": "our DFT code", "known_error": "In our tests on over 100 crystals, our DFT code's and VASP's mean charges of an element differed by 0.01 e in the median, and by about 0.3 e at most, in perchlorates, where our DFT code's match a calculation with all the electrons."}, "notes": ["Sites are numbered by element in the order of the structure's list, and are given only where an element's atoms differ by 0.05 e or more.", "A Bader charge is not an oxidation state: in a salt it's usually smaller, and in an alloy it also counts how the atoms share the space.", "Our own script averages the atoms' charges, and gives any maximum of the density on a bond between two like atoms of a non-metal or metalloid to those atoms.", "Electrons between the atoms, as in an electride, count as an atom's unless the density has a maximum there.", "The values leave out spin–orbit coupling."], "values": {"mean_charges_e": {"Ta": 1.39, "Rh": -0.51, "Pt": -1.05}, "charges_of_unlike_sites_e": {"Ta1": 1.23, "Ta2": 1.46, "Pt1": -1.11, "Pt2": -1.02}, "mean_basin_volumes_Å3": {"Ta": 13.0, "Rh": 15.4, "Pt": 18.3}}, "structure": {"cell": {"a": 3.975, "b": 3.986, "c": 15.749}, "sites": [["Ta", "2a", 0, 0, 0], ["Ta", "4j", 0.5, 0, 0.136], ["Rh", "4i", 0, 0, 0.2517], ["Pt", "2c", 0.5, 0.5, 0], ["Pt", "4j", 0.5, 0, 0.3774]], "relaxed_in": "r²SCAN", "starting_structure": "a calculated one from the Alexandria database"}, "ground_state": {"method": "r²SCAN", "program": "our DFT code", "energy_above_hull_meV_per_atom": 53, "magnetic_order": "none"}, "run_times": {"this_property": ["Our DFT code, r²SCAN single point with Bader charges (8 atoms, 800 k-points): 35 s on 4 vCPUs (AMD EPYC)."]}}